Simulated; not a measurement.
{"formula": "SiP", "space_group": "Cmc2_1", "property": "an insulator's gap by self-consistent GW, with excitons in the screening", "method": {"name": "QSGW with the vertex, starting from the crystal as relaxed in r²SCAN+rVV10", "program": "VASP 6.6.1; our DFT code", "as_run": ["QSGW with the vertex, by VASP on top of our DFT code's G₀W₀, on the structure that r²SCAN+rVV10 relaxed in our DFT code, without spin–orbit coupling or phonons. Starting from HSE06, the levels and orbitals are iterated in both G and the screening, first plainly and then with the attraction between electrons and holes in the screening."], "by_quantity": ["band gap, least direct gap: QSGW with the vertex"], "in_general": "Quasiparticle self-consistent GW, with a vertex that adds the attraction between electrons and holes to its screening, and so removes most of plain QSGW's excess. A like method missed measured gaps by 0.3 eV on average over 101 crystals (Großmann and colleagues, 2025). Spin–orbit coupling and phonons, which both narrow gaps, are left out. Our DFT code calculates the first step and VASP the further cycles. Our own scripts extrapolate the first step in plane waves and k-points, add the cycles' change, corrected for their coarse mesh, and interpolate onto denser bands.", "caveats": ["The vertex's step is from 3 k-points, with 54 filled bands and 61 empty ones. The numerical error is about ±0.20 eV, its largest part from the vertex's bands and cycles."]}, "notes": ["QSGW with the vertex, by VASP on top of our DFT code's G₀W₀, on the structure that r²SCAN+rVV10 relaxed in our DFT code, without spin–orbit coupling or phonons. Starting from HSE06, the levels and orbitals are iterated in both G and the screening, first plainly and then with the attraction between electrons and holes in the screening.", "The attraction between electrons and holes makes the electrons screen more strongly, and that is what narrows the gap."], "values": {"band_gap_by_QSGW_with_the_vertex_in_eV": 2.12, "least_direct_gap_by_QSGW_with_the_vertex_in_eV": 2.28}, "structure": {"cell": {"a": 3.518, "b": 20.508, "c": 13.827}, "sites": [["Si", "4a", 0, 0.0599, 0], ["Si", "4a", 0, 0.1707, 0.0416], ["Si", "4a", 0, 0.2021, 0.6129], ["Si", "4a", 0, 0.205, 0.4438], ["Si", "4a", 0, 0.4326, 0.9288], ["Si", "4a", 0, 0.4356, 0.0981], ["P", "4a", 0, 0.0004, 0.6401], ["P", "4a", 0, 0.1138, 0.3521], ["P", "4a", 0, 0.2311, 0.9018], ["P", "4a", 0, 0.3106, 0.6423], ["P", "4a", 0, 0.3444, 0.1897], ["P", "4a", 0, 0.4589, 0.3993]], "relaxed_in": "r²SCAN+rVV10", "starting_structure": "a measured one from the Crystallography Open Database"}, "notes_on_the_results": {"notes": ["Band gap by QSGW with the vertex: 2.12 eV, indirect, from Γ to a point near k = (0.36, 0.93, 0). The least direct gap is 2.28 eV, at Γ. Here k is in the reciprocal axes of the conventional cell.", "Between the two edge states HSE06 gives a gap of 1.88 eV, one step of GW from it gives 2.24, QSGW gives 2.31 and QSGW with the vertex gives 2.12."], "on_the_method": {"uncertainty_of_the_calculation": {"band gap": "0.2 eV"}}}, "run_times": {"this_calculation": ["Our DFT code, G₀W₀@HSE06 quasiparticle energies with their ground state, 2 runs (24 atoms, 1,186 bands, 100 eV screening cutoff): 22 min (10 k-points) and 2.4 h (20 k-points) on 16 vCPUs (AMD EPYC).", "Our DFT code, G₀W₀@r²SCAN quasiparticle energies with their ground state, 2 runs (24 atoms, 3 k-points): 3.2 min (1,186 bands, 100 eV screening cutoff) and 12 min (1,272 bands, 105 eV screening cutoff) on 4 vCPUs (AMD EPYC).", "Our DFT code, G₀W₀@r²SCAN quasiparticle energies with their ground state (24 atoms, 3 k-points, 2,454 bands, 165 eV screening cutoff): 10 min on 16 vCPUs (AMD EPYC).", "Our DFT code, G₀W₀@r²SCAN quasiparticle energies with their ground state (24 atoms, 3 k-points, 4,802 bands, 260 eV screening cutoff): 16 min on 60 vCPUs (AMD EPYC).", "Our DFT code, r²SCAN+rVV10 single point with band energies (24 atoms, 20 k-points, bands at 7 k-points): 22 s on 4 vCPUs (AMD EPYC)."]}}